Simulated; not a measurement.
{"formula": "Ba2YOsO6", "space_group": "Fm-3m", "property": "lattice thermal conductivity", "of": {"temperature_K": 600}, "method": {"name": "the phonons' Boltzmann equation with three-phonon, four-phonon and isotope scattering but none by spins, and wave-like tunnelling between branches, on forces from r²SCAN", "program": "The DFT code, phono3py 4.13 and FourPhonon 1.3, with our own scripts for the force constants", "known_error": "In our test of r²SCAN near 300 K on 44 crystals that are bonded in three dimensions, it lay typically 13% above single crystals' measured values and 50% above polycrystals', and one in ten was off by a factor of 2. None of those was a metal or a magnet, or held hydrogen."}, "notes": ["The crystal is taken as perfectly ordered, and any mixing of its elements on one kind of site, as in a solid solution, would usually lower the conductivity, and greatly if their masses differ widely.", "The conductivity is a mean over directions, for the perfect lattice as it is at 0 K, whether or not that survives to this temperature.", "The force constants were fitted to the forces in 26 randomly displaced supercells, with Born charges found by perturbation theory with PBEsol+U, on the crystal as relaxed in that, with a U of 2.5 eV on Os.", "The strongest bonds set the cubic forces' share, which says little of a loosely held atom.", "The carriers' medians are weighted by the heat that each mode carries, and that of the free path needn't be the product of the other two. These medians follow whichever modes still carry the heat, so more scattering can raise them.", "Branches are counted from the lowest at each wavevector.", "The phonons' mesh has 729 wavevectors, and a listed mode's share of the heat is that of all its equivalent wavevectors together. The modes nearest Γ also stand for the longer waves that the mesh misses, so their shares, and those of the lowest frequencies, depend on the mesh. The four-phonon rates are sampled at random, so the lifetime and share of a mode that is scattered mostly that way can be far off.", "Tunnelling between branches is in the conductivity, and is left out of the shares of the heat and of the medians.", "The heat capacity and the diffusivity too are the vibrations' alone.", "Wavevectors q are in the reciprocal axes of the conventional cell.", "The values leave out spin–orbit coupling.", "The remaining notes are on the crystal's structure and ground state.", "The magnetic orders were compared without spin–orbit coupling, which is strong on Os, and can change which is lowest.", "r²SCAN can choose the wrong magnetic order, or give one to a crystal that really has none."], "caution": "The crystal's structure or ground state is in some doubt; see the notes after the results.", "structure": {"cell": {"a": 8.372}, "sites": [["Ba", "8c", 0.25, 0.25, 0.25], ["Y", "4a", 0, 0, 0], ["Os", "4b", 0.5, 0.5, 0.5], ["O", "24e", 0.2653, 0, 0]], "relaxed_in": "r²SCAN", "starting_structure": "a calculated one from the Materials Project"}, "values": {"conductivity_W_per_m_K": 3.1, "isotopically_pure_conductivity_W_per_m_K": 3.1, "conductivity_in_100_nm_grains_W_per_m_K": 2.6, "frequency_below_which_heat_is_carried_in_100_nm_grains_cm-1": {"50%": 100, "90%": 275}, "percent_of_heat_by_the_lowest_three_branches_in_100_nm_grains": 47, "lattice_thermal_diffusivity_mm2_per_s": 1.2, "isochoric_heat_capacity_MJ_per_m3_K": 2.67, "heat_carriers": {"median_free_path_nm": 6.5, "median_speed_km_per_s": 2.9, "median_lifetime_ps": 3.3, "percent_of_heat_capacity_that_carries_half_the_heat": 1.7}, "frequency_below_which_heat_is_carried_cm-1": {"50%": 81, "90%": 239}, "percent_of_heat_by_frequency_cm-1": {"0 to 50": 27, "50 to 100": 31, "100 to 150": 22, "150 to 200": 7, "200 to 250": 3, "250 to 300": 3, "300 to 350": 3, "over 350": 3}, "percent_of_heat_by_branch": {"1": 15, "2": 17, "3": 24, "4": 1, "5": 1, "6": 2, "7 to 30": 40}, "modes_that_carry_the_most_heat": [{"branch": 3, "at": "q = (1/9, 1/9, 1/9)", "equivalent_wavevectors": 8, "frequency_cm-1": 43, "speed_km_per_s": 5.5, "lifetime_ps": 12, "percent_of_heat": 6.9}, {"branch": 3, "at": "q = (2/9, 0, 0)", "equivalent_wavevectors": 6, "frequency_cm-1": 55, "speed_km_per_s": 5.6, "lifetime_ps": 14, "percent_of_heat": 6.1}, {"branch": 3, "at": "q = (1/3, 1/9, 1/9)", "equivalent_wavevectors": 24, "frequency_cm-1": 81, "speed_km_per_s": 4.2, "lifetime_ps": 6.3, "percent_of_heat": 4.8}, {"branch": 1, "at": "q = (1/9, 1/9, 1/9)", "equivalent_wavevectors": 8, "frequency_cm-1": 28, "speed_km_per_s": 3.4, "lifetime_ps": 19, "percent_of_heat": 4.6}, {"branch": 2, "at": "q = (1/9, 1/9, 1/9)", "equivalent_wavevectors": 8, "frequency_cm-1": 28, "speed_km_per_s": 3.4, "lifetime_ps": 19, "percent_of_heat": 4.6}, {"branch": 3, "at": "q = (2/9, 2/9, 0)", "equivalent_wavevectors": 12, "frequency_cm-1": 70, "speed_km_per_s": 4.8, "lifetime_ps": 8.0, "percent_of_heat": 4.3}, {"branch": 2, "at": "q = (1/3, 1/9, 1/9)", "equivalent_wavevectors": 24, "frequency_cm-1": 46, "speed_km_per_s": 2.9, "lifetime_ps": 6.3, "percent_of_heat": 2.2}, {"branch": 2, "at": "q = (2/9, 2/9, 0)", "equivalent_wavevectors": 12, "frequency_cm-1": 46, "speed_km_per_s": 3.0, "lifetime_ps": 9.8, "percent_of_heat": 2.1}], "heat_capacity_weighted_anharmonic_linewidth_percent_of_frequency": 3.5, "that_linewidth_without_four_phonon_scattering_percent": 2.3, "cubic_forces_at_classical_thermal_displacements_percent_of_harmonic": 22, "four_phonon_percent_of_heat_carrying_phonons_scattering": 28, "tunnelling_percent_of_conductivity": 11}, "ground_state": {"method": "r²SCAN", "program": "dft", "energy_above_hull_meV_per_atom": 0, "magnetic_order": "antiferromagnetic"}, "notes_on_the_results": {"notes": ["The forces are those of the antiferromagnetic state that was calculated, at 0 K. Its spins then have less symmetry than the crystal, so the fit averages the force constants over their domains, and misses the harmonic forces by 1.8%. Heat that the spins carry is left out, and so is their scattering of phonons. That scattering would lower the lattice's part, above all where the spins are disordered. In our test at 300 K, MnF₂, MnO and MnTe, and NiO and Fe₂O₃ with a U, came out at 0.7 to 1.4 times their measured conductivities, but Cr₂O₃ at 3.4 times.", "The conductivity would be 50% higher without four-phonon scattering, and 1% lower in the relaxation-time approximation.", "Our own correction for the longest sound waves, which phono3py's mesh samples poorly, gives 11% of the conductivity.", "The grains' walls are taken to scatter every phonon. The conductivity in grains includes 0.34 W/(m K) of tunnelling, which was calculated again with the walls' scattering added to the modes' widths.", "Tunnelling isn't calculated again for the mean values without four-phonon scattering and with one isotope of each element, but is held at 0.34 W/(m K).", "By the fitted force constants, the lowest optical mode at Γ is 70 cm⁻¹, with 100% of its kinetic energy on O; and the lowest mode of the waves that double the cell, at X, is 79 cm⁻¹, moving the atoms mostly along the wavevector, with 100% of its kinetic energy on Ba. A mode can be low because its atoms are heavy, so these shares needn't show which atom is held most loosely.", "A separate calculation of its harmonic spectrum, by frozen waves, found no imaginary mode at its own wavevectors.", "The remaining notes are on the crystal's structure and ground state.", "Without a U, the gap in r²SCAN of a compound with moments on an open d shell can be several times too narrow."]}, "run_times": {"this_property": ["Drawing of randomly displaced supercells: 1 s on 4 vCPUs (AMD EPYC).", "r²SCAN single point, 30 runs (spin-polarised): from 18 s (60 atoms, 2×2×2 k-mesh) to 72 s (100 atoms, 12 k-points) on 16 vCPUs (AMD EPYC), summing to 18 min.", "PBEsol+U single point, 2 runs (20 atoms, spin-polarised): 12 s (36 k-points) and 19 s (150 k-points) on 4 vCPUs (AMD EPYC).", "PBEsol+U single point (20 atoms, 256 k-points, spin-polarised): 10 s on 16 vCPUs (AMD EPYC).", "PBEsol+U relaxation (20 atoms, 64 k-points, spin-polarised, 5 steps): 13 s on 16 vCPUs (AMD EPYC).", "PBEsol+U single point with band energies, 2 runs (20 atoms, 150 k-points, spin-polarised): 13 s (bands at 12 k-points) and 21 s (bands at 68 k-points) on 16 vCPUs (AMD EPYC).", "PBEsol+U DFPT permittivity and Born charges with their ground state (20 atoms, 72 k-points, further k-points of its own for the field's response, spin-polarised): 39 s on 16 vCPUs (AMD EPYC).", "phono3py and FourPhonon, phonon Boltzmann transport with three-phonon scattering and randomly sampled four-phonon processes, after a fit of force constants to given forces (10 atoms, 729 three-phonon q-points): 63 s on 16 vCPUs (AMD EPYC).", "Together these used 5.5 vCPU-hours."]}}